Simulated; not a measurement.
{"formula": "CoSc2IO8", "space_group": "Cmmm", "property": "Bader charges", "method": {"name": "r²SCAN, with Bader's analysis of the density", "program": "our DFT code", "known_error": "In our tests on over 100 crystals, our DFT code's and VASP's mean charges of an element differed by 0.01 e in the median, and by about 0.3 e at most, in perchlorates, where our DFT code's match a calculation with all the electrons."}, "notes": ["Sites are numbered by element in the order of the structure's list, and are given only where an element's atoms differ by 0.05 e or more.", "A Bader charge is not an oxidation state: in a salt it's usually smaller, and in an alloy it also counts how the atoms share the space.", "Our own script averages the atoms' charges, and gives any maximum of the density on a bond between two like atoms of a non-metal or metalloid to those atoms.", "The values leave out spin–orbit coupling.", "The remaining notes are on the crystal's structure and ground state.", "r²SCAN can choose the wrong magnetic order, or give one to a crystal that really has none."], "caution": "The crystal's structure or ground state is in some doubt; see the notes after the results.", "values": {"mean_charges_e": {"Co": 1.72, "Sc": 2.14, "I": 3.71, "O": -1.21}, "charges_of_unlike_sites_e": {"O1": -1.21, "O2": -1.25, "O3": -1.2}, "mean_basin_volumes_Å3": {"Co": 8.5, "Sc": 8.4, "I": 8.3, "O": 12.9}}, "structure": {"cell": {"a": 6.444, "b": 6.763, "c": 6.284}, "sites": [["Co", "2a", 0, 0, 0], ["Sc", "4l", 0, 0.5, 0.2412], ["I", "2d", 0, 0, 0.5], ["O", "4g", 0.2879, 0, 0], ["O", "4h", 0.2899, 0, 0.5], ["O", "8n", 0, 0.1857, 0.276]], "relaxed_in": "r²SCAN", "starting_structure": "a calculated one from the Alexandria database"}, "ground_state": {"method": "r²SCAN", "program": "our DFT code", "energy_above_hull_meV_per_atom": 24, "magnetic_order": "antiferromagnetic"}, "notes_on_the_results": {"notes": ["The remaining notes are on the crystal's structure and ground state.", "Without a U, the gap in r²SCAN of a compound with moments on an open d shell can be several times too narrow."]}, "run_times": {"this_property": ["Our DFT code, r²SCAN single point with Bader charges (24 atoms, 128 k-points, spin-polarised): 36 s on 16 vCPUs (Intel Xeon)."]}}